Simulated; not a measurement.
{"formula": "CsPbI2Br", "space_group": "Pnma", "property": "the gap in a hybrid whose share of exact exchange follows the crystal's screening", "method": {"name": "a dielectric-dependent hybrid, starting from the crystal as relaxed in r²SCAN+rVV10", "program": "dft", "run_in": "DD-r²SCANH with spin–orbit coupling", "in_general": "DD-r²SCANH is r²SCAN with a share 1/ε∞ of exact exchange at every range. Elements beyond Ni bring spin–orbit coupling, except beside some lanthanides. Zero-point motion, narrowing wide gaps by up to 1 eV, is omitted. Allowing for both, over 39 solids (Riemelmoser et al., 2026, Nat. Commun. 17, 8323) its mean error was 0.1 eV for gaps under 4.5 eV and 0.4 above. HSE06 rivals it only below 2 eV. The DFT code gives the permittivity and the levels, and our own scripts find the band edges among them.", "caveats": ["This hybrid has no fitted number, but its authors chose r²SCAN as its base by agreement with measured band gaps, and this crystal may have been among those compared.", "The real perovskite has I and Br mixed. This is an ordered model of it."]}, "structure": {"cell": {"a": 8.96, "b": 11.59, "c": 8.555}, "sites": [["Cs", "4c", 0.0803, 0.25, 0.5038], ["Pb", "4a", 0, 0, 0], ["I", "8d", 0.2025, 0.5485, 0.6979], ["Br", "4c", 0.4802, 0.25, 0.5877]], "relaxed_in": "r²SCAN+rVV10", "starting_structure": "a guess, made by putting Br on a third of the I sites of the black orthorhombic CsPbI3 from the Crystallography Open Database"}, "values": {"band_gap_by_DD-r²SCANH_in_eV": 1.94, "excess_of_the_least_direct_gap_over_the_band_gap_by_DD-r²SCANH_in_eV": 0, "electronic_permittivity_by_r²SCAN": 4.65}, "notes_on_the_results": {"notes": ["The DFT code calculated the crystal as relaxed in r²SCAN+rVV10, with no atom moved, in the dielectric-dependent hybrid DD-r²SCANH, which here is r²SCAN with 21.5% exact exchange at every range.", "That share is the inverse of the electronic permittivity, which by perturbation theory in r²SCAN is 4.65, the mean of the principal values 4.15, 4.81 and 4.99.", "Band gap in DD-r²SCANH, with spin–orbit coupling: 1.94 eV, direct, at Γ. Without the coupling the band gap is 3.07 eV. The change that the coupling makes was found on a coarser k-mesh."]}, "run_times": {"this_calculation": ["r²SCAN DFPT permittivity and Born charges with their ground state (20 atoms, 24 k-points, 90-point k-mesh for the density and further k-points of its own for the field's response): 3.5 min on 16 vCPUs (AMD EPYC).", "r²SCAN-based global hybrid single point with band energies, 2 runs (20 atoms): 93 s (4 k-points, bands at 1 k-point) and 6.4 min (12 k-points, bands at 2 k-points) on 32 vCPUs.", "r²SCAN+SOC single point with band energies (20 atoms, 8 k-points, with a search for the band edges over many further k-points): 44 s on 16 vCPUs (Intel Xeon).", "r²SCAN-based global hybrid+SOC single point (20 atoms, 4 k-points): 11 min on 32 vCPUs (AMD EPYC).", "Together these used 11 vCPU-hours."]}}